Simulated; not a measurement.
{"formula": "Y5Ru2Te2", "space_group": "Cmce", "property": "optical response and colour of a metal", "method": {"name": "r²SCAN+rVV10", "program": "dft", "known_error": "In our tests on 21 metals, its reflectance near 633 nm missed the measured one by 4 percentage points in the median, but by 19 to 28 in copper, TiN and AuAl₂, and in an earlier test by 38 in VN."}, "notes": ["The spectrum is that of independent particles, without local fields or spin–orbit coupling. The free electrons' damping isn't calculated, but taken as 0.1 eV. The transitions between bands are smeared by 0.1 eV, and their lifetimes, which would smooth peaks and dips, are left out.", "A reflectance is a flat surface's at normal incidence, and the colour is that of its mirror reflection in daylight. They and ε are means over polarisations. The film is free-standing and has that mean ε, and the sunlight is AM1.5G. The sphere is far smaller than the wavelength, and a value for a range is a mean over photon energy.", "The lowest plasmon is taken as the first energy at which ε₁ rises through zero with an ε₂ under 2, or under 5 if that zero is sharp. The strongest peak of energy loss can lie far higher. Over 8 eV ε₁ often grazes zero, so the plasmon can be many eV wide, and another zero could have counted. Its energy hasn't been tested against measurement."], "caution": "The crystal's structure or ground state is in some doubt; see the notes after the results.", "values": {"unscreened_plasma_energy_of_free_electrons_eV": 2.03, "least_unscreened_plasma_energy_over_polarisations_eV": 0.87, "polarisation_of_plasmon_and_onset": "along c", "lowest_plasmon_eV": 14.53, "interband_onset_eV": null, "reflectance_percent": {"450 nm": 44, "550 nm": 46, "633 nm": 44, "650 nm": 43}, "permittivity_at_633_nm": {"ε1": 8.0, "ε2": 15}, "interband_ε2": {"0.5 eV": 44, "0.75 eV": 33, "1 eV": 26, "1.25 eV": 18, "1.5 eV": 15, "2 eV": 15, "3 eV": 13, "5 eV": 9.2}, "colour_CIELAB": {"L*": 73, "a*": -1, "b*": 2, "C*": 2}, "sunlight_absorbed_by_an_opaque_piece_percent": 52, "daylight_through_a_10_nm_film_percent": 28, "width_of_hyperbolic_range_eV": 0.0, "absorption_of_a_small_sphere_in_water_um2_per_um3": {"400 to 700 nm": 14, "700 to 1350 nm": 6.5}, "mean_interband_ε2_from_800_to_2500_nm": 26}, "structure": {"cell": {"a": 15.705, "b": 7.731, "c": 7.66}, "sites": [["Y", "4a", 0, 0, 0], ["Y", "16g", 0.1191, 0.1712, 0.3311], ["Ru", "8f", 0, 0.1213, 0.6165], ["Te", "8d", 0.2114, 0, 0]], "relaxed_in": "r²SCAN+rVV10", "starting_structure": "a calculated one from the Alexandria database"}, "ground_state": {"method": "r²SCAN+rVV10", "program": "dft", "energy_above_hull_meV_per_atom": 20, "magnetic_order": "none"}, "notes_on_the_results": {"notes": ["The free electrons' plasma energy is 2.03 eV (0.9 along a, 2.3 along b and 2.5 along c). The plasmon is given for light polarised along c, where the crystal conducts best. That polarisation's ε₁ first rises through zero at 0.29 eV, but with an ε₂ of 56 that is too damped to count as a plasmon. The lowest zero that is sharp, or has little loss, is the plasmon at 14.53 eV.", "Up to 8 eV, the mean ε₂ of the transitions between bands has a local peak of 16 at 2.2 eV. For light polarised along c, the ε₂ of the transitions between bands is already over 1 at 0.3 eV, the lowest energy that is looked at, so no onset is given. A clear window, in which it stays under 1 just above the plasmon, is looked for only where the plasmon lies under 5 eV.", "At 633 nm, depending on the polarisation, it reflects 47% along a, 42% along b and 42% along c, a contrast of 6 points by the unrounded values.", "The absorption of a small sphere of it in water has no strong, clear peak between 0.5 and 5 eV, but rises to 52 μm² per μm³ by 5 eV. The sphere's plasmon needs ε₁ near −3.5 and a small ε₂.", "From 0.97 eV to 1.63 eV, ε₁ is negative for one polarisation and positive for another, and that is the widest of several such stretches. But to count as hyperbolic it has to be larger in size than ε₂ in both, and no such range is 0.05 eV wide. Within that stretch it comes nearest at 1.52 eV, where ε is 13 + 11i along a, −1.9 + 17i along b and −0.37 + 15i along c.", "The remaining notes are on the crystal's structure and ground state.", "Learned potentials relaxed some other structures of this formula and put them higher, and DFT didn't calculate them, so one may still be lower."]}, "run_times": {"this_property": ["r²SCAN+rVV10 single point with independent-particle optics (18 atoms, 128 k-points, 64-point k-mesh for the optics, 318 bands, k·p interpolation between the k-points): 83 s on 16 vCPUs (AMD EPYC)."]}}